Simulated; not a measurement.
{"formula": "K3Ca2BiO6", "space_group": "C2/m", "property": "effective masses", "method": {"name": "r²SCAN without spin–orbit coupling or phonons, as the bare bands' conductivity masses, averaged over each edge's carriers at 300 K", "program": "The DFT code and BoltzTraP2 26.3.1", "known_error": "We have no test on bands as narrow as its holes', whose masses depend strongly on the functional, and whose real carriers often hop as small polarons, while in our tests the electrons' masses of 12 semiconductors were 8% off HSE06's."}, "notes": ["A carrier's mass is the harmonic mean over directions.", "The distance to the next band is the least at one k-point, among the states within 0.1 eV of the edge.", "Spin–orbit coupling on its heavy atoms can change the masses markedly.", "Coordinates of k are in the reciprocal axes of the conventional cell.", "The remaining notes are on the crystal's structure and ground state.", "The gap in r²SCAN is typically 20 to 30% too narrow, by our tests."], "structure": {"cell": {"a": 5.954, "b": 10.303, "c": 6.474, "beta": 107.94}, "sites": [["K", "2a", 0, 0, 0], ["K", "4g", 0, 0.3289, 0], ["Ca", "4h", 0, 0.1665, 0.5], ["Bi", "2d", 0, 0.5, 0.5], ["O", "4i", 0.2611, 0, 0.6914], ["O", "8j", 0.2158, 0.348, 0.6907]], "relaxed_in": "r²SCAN", "starting_structure": "a calculated one from the Alexandria database"}, "values": {"electron_mass_mₑ": 0.64, "electron_masses_by_direction_mₑ": {"at 7° from a": 0.57, "along b": 0.62, "at 7° from the normal to the ab plane": 0.74}, "electron_density_of_states_mass_mₑ": 0.61, "effective_density_of_conduction_states_at_300_K_per_cm3": 1.2e+19, "conduction_bottom_at": "Γ", "distance_to_the_next_conduction_band_eV": 3.85, "hole_mass_mₑ": 4.9, "hole_masses_by_direction_mₑ": {"at 2° from a": 3.6, "along b": 4.7, "at 2° from the normal to the ab plane": 8.2}, "hole_density_of_states_mass_mₑ": 9.4, "effective_density_of_valence_states_at_300_K_per_cm3": 7.2e+20, "valence_top_at": "near k = (0.13, 1, 0.32)", "distance_to_the_next_valence_band_eV": 0.01}, "ground_state": {"method": "r²SCAN", "program": "dft", "energy_above_hull_meV_per_atom": 0, "magnetic_order": "none"}, "run_times": {"this_property": ["r²SCAN single point with band energies, 5 runs (12 atoms, 60 k-points): from 15 s (bands at 154 k-points) to 18 s (bands at 320 k-points) on 16 vCPUs (Intel Xeon), summing to 83 s.", "r²SCAN single point with band energies (12 atoms, 60 k-points, bands at 1 k-point): 12 s on 4 vCPUs (Intel Xeon).", "BoltzTraP2, band interpolation and Boltzmann transport (12 atoms, 7 bands, 501 irreducible k-points): 8 s on 4 vCPUs (Intel Xeon).", "Together these used 23 vCPU-minutes."]}}